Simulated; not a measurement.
{"formula": "LaNiRhSnP", "space_group": "P4/nmm", "property": "Mössbauer parameters", "of": {"nucleus": "119Sn"}, "method": {"name": "r²SCAN", "program": "dft", "known_error": "In our tests its isomer shifts missed 27 measured ones by 0.12 mm/s on average, and its splittings were typically a quarter off, and too large for tin(II)."}, "notes": ["The parameters are for atoms at rest. Velocities are for the γ ray of 23.87 keV. The splitting has the sign of eQVzz, for the excited level's tabulated quadrupole moment Q of −132 mb (Stone, IAEA, INDC(NDS)-0833, 2021).", "The isomer shift is against CaSnO₃ or SnO₂, from the density at the nucleus by a straight line that is fitted to the measured shifts of 27 sites. How well it ranks similar crystals hasn't been tested.", "Spin–orbit coupling is left out, which can move the gradients at and beside Sn. In our tests it moved some heavy elements' by next to nothing, and Bi's in Bi₂Se₃ by over half."], "structure": {"origin_choice": 2, "cell": {"a": 4.158, "c": 10.436}, "sites": [["La", "2c", 0.25, 0.25, 0.2339], ["Ni", "2c", 0.25, 0.25, 0.6574], ["Rh", "2a", 0.75, 0.25, 0], ["Sn", "2b", 0.75, 0.25, 0.5], ["P", "2c", 0.25, 0.25, 0.8692]], "relaxed_in": "r²SCAN", "starting_structure": "a calculated one from the Open Quantum Materials Database"}, "values": {"sites": {"Sn": {"isomer_shift_mm_per_s": 1.66, "quadrupole_splitting_mm_per_s": 1.34, "Vzz_1e21_V_per_m2": -16.2, "asymmetry": 0, "Vzz_axis": "along c"}}}, "ground_state": {"method": "r²SCAN", "program": "dft", "energy_above_hull_meV_per_atom": 26, "magnetic_order": "none"}, "notes_on_the_results": {"notes": ["By Löwdin's projections, Sn's valence shell holds 1.33 s and 2.94 p electrons, of which the p orbital along the axis of Vzz holds 1.15 electrons, and the two across it 0.90 each on average. These counts move charge from anions to cations, so they compare only between sites with like neighbours, and to about 0.03 electron. In our tests such counts followed large changes of a gradient, but not always those of about 10%. In a few test crystals an s electron was worth about +3.6 mm/s of shift, and a p electron −0.4."]}, "run_times": {"this_property": ["r²SCAN single point with electric field gradients (10 atoms, 2,250 k-points): 27 s on 16 vCPUs (AMD EPYC).", "r²SCAN single point with electric field gradients (10 atoms, 1,014 k-points): 38 s on 4 vCPUs (AMD EPYC).", "r²SCAN single point (10 atoms, 486 k-points): 31 s on 4 vCPUs (AMD EPYC).", "Together these used 12 vCPU-minutes."]}}